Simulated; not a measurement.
{"formula": "Sc2Co2Zn", "space_group": "C2/c", "property": "orbital make-up of the electronic states", "method": {"name": "r²SCAN, with Löwdin's projections of the states", "program": "our DFT code", "known_error": "In our tests on 61 crystals, our DFT code and VASP agreed within 0.05 eV on a centre and 1 point on a share nine times in ten, but another choice of orbitals often changes a share by 10 to 60% of itself, and typically moves a centre by 0.1 eV, or by 0.3 for an early metal's d and 0.7 for a metal's p."}, "notes": ["Our DFT code projects the states on free atoms' orbitals, made orthogonal by Löwdin's method, and our own script averages over energy, so counts and shares are approximate.", "A shell's centre is the mean energy of the middle 80% of its filled states, over all its element's atoms, and its marks are the means around their 10% and 90% points. Its count includes its share of the bonds, so a formally empty shell has one too.", "In our tests against measurement (in arXiv:1505.05245 and arXiv:2007.11150), r²SCAN put the d states of Zn and Cd 1.6 to 3.2 eV too high.", "Energies are from the Fermi level, and states are counted down to −12 eV, or −17 for Sc 3d and Zn 3d. A shell may have gaps between its marks, so its centre is a mean and needn't be a level. Weight in a distant band can pull a mark far out, and the centre too.", "Densities of states are of both spins, and are converged to about 5%, except beside narrow peaks and in dips. Those at the Fermi level are averaged over about 0.1 eV, so beside a steep edge they take in its tail.", "The rest of the states lies in shells that aren't named, such as most elements' outer s, or in no orbital, as between the atoms. Most metals' empty p shells aren't projected on, so their neighbours' counts and shares take in part of that weight.", "The d shell of Sc is wide enough to take in part of the neighbours' states, so its weight in the filled states and at the Fermi level can be too high.", "The remaining notes are on the crystal's structure and ground state.", "r²SCAN puts the magnetic metals Cr, Fe and Co too low in energy beside many of their compounds, so one that has been made can seem unstable, most of all where that element is among its competing phases.", "r²SCAN can give a metal moments that are too large, or that the real one lacks, and can choose the wrong order."], "structure": {"cell": {"a": 9.002, "b": 4.954, "c": 7.347, "beta": 106.79}, "sites": [["Sc", "8f", 0.147, 0.1555, 0.1462], ["Co", "8f", 0.1424, 0.3501, 0.5088], ["Zn", "4e", 0, 0.6568, 0.25]], "relaxed_in": "r²SCAN", "starting_structure": "a calculated one from the Alexandria database"}, "values": {"filled_shells": {"Sc 3d": {"electrons_per_atom": 2.0, "centre_eV": -1.84, "lower_mark_eV": -4.1, "upper_mark_eV": -0.4}, "Co 3d": {"electrons_per_atom": 8.0, "centre_eV": -1.71, "lower_mark_eV": -3.0, "upper_mark_eV": -0.6}, "Zn 3d": {"electrons_per_atom": 9.9, "centre_eV": -7.19, "lower_mark_eV": -7.3, "upper_mark_eV": -7.1}}, "states_at_the_fermi_level_per_eV_per_atom": 0.54, "mean_states_per_eV_per_atom_in_ranges_from_the_fermi_level": {"−1.5 to 0 eV": 1.29, "−0.3 to 0 eV": 0.77, "0 to 0.3 eV": 0.64, "0 to 1.5 eV": 0.82}, "shares_at_the_fermi_level_percent": {"Co 3d": 38, "Sc 3d": 37, "the rest": 25}, "states_at_the_fermi_level_per_eV_per_atom_of_its_element": {"Sc 3d": 0.49, "Co 3d": 0.51, "Zn 3d": 0.011}}, "ground_state": {"method": "r²SCAN", "program": "our DFT code", "energy_above_hull_meV_per_atom": 108, "magnetic_order": "antiferromagnetic"}, "notes_on_the_results": {"notes": ["Within 1.5 eV of the Fermi level the density of states, per eV and atom and averaged over about 0.1 eV, is highest (1.93) at −1.40 eV. It stays above half of that from −2.73 to −0.43 eV, which reaches beyond those 1.5 eV. Within 1.5 eV of the Fermi level it is lowest (0.54) at the Fermi level.", "The remaining notes are on the crystal's structure and ground state.", "Another structure of this formula, one from Alexandria in space group Immm, lies 32 meV per atom below the crystal."]}, "run_times": {"this_property": ["Our DFT code, r²SCAN single point with density of states (20 atoms, 140 k-points, 1,040-point k-mesh for the density of states, spin-polarised): 95 s on 16 vCPUs (AMD EPYC)."]}}